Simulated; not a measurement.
{"formula": "Y2Ni3ZnGe4", "space_group": "P-4m2", "property": "relaxed structure and formation energy", "method": {"name": "r²SCAN", "program": "dft", "known_error": "On alloys and other crystals with few anions or none in our tests, it missed measured formation enthalpies by 0.05 eV per atom and volumes by 1.5% on average. Its competing phases and elements may have used any of our builds. Put on one zero, their energies agreed within 0.13 meV per atom in nine of ten, but about one magnetic run in fifty ended in another state."}, "notes": ["A learned potential took the relaxation's first steps, and DFT finished it. No distortion of lower symmetry was looked for, except any that an order of spins or orbitals brings, so the crystal may be unstable against one.", "The hull is built from a list of measured and predicted phases of these elements, in the same method. Most of those were relaxed by a learned potential and then loosely by DFT, which in a few left the potential's cell as it was.", "In our tests the cohesive energies of 22 transition metals missed by 0.4 eV per atom on average, and a compound carries its elements' errors in proportion.", "The states at the Fermi level are averaged over about 0.1 eV.", "A label such as Ni1 counts that element's sites, in the structure's order.", "Our list of phases has no other structure of this formula, so none was compared."], "structure": {"cell": {"a": 4.049, "c": 9.893}, "sites": [["Y", "2g", 0, 0.5, 0.2561], ["Ni", "1a", 0, 0, 0], ["Ni", "2g", 0, 0.5, 0.6217], ["Zn", "1b", 0.5, 0.5, 0], ["Ge", "1c", 0.5, 0.5, 0.5], ["Ge", "1d", 0, 0, 0.5], ["Ge", "2g", 0, 0.5, 0.8564]], "relaxed_in": "r²SCAN", "before_relaxation": {"source": "a calculated one from the Alexandria database", "space_group": "P-4m2", "cell": {"a": 4.084, "c": 9.995}, "sites": [["Y", "2g", 0, 0.5, 0.2555], ["Ni", "1a", 0, 0, 0], ["Ni", "2g", 0, 0.5, 0.6224], ["Zn", "1b", 0.5, 0.5, 0], ["Ge", "1c", 0.5, 0.5, 0.5], ["Ge", "1d", 0, 0, 0.5], ["Ge", "2g", 0, 0.5, 0.8559]]}}, "values": {"formation_energy_eV_per_atom": -0.672, "energy_above_hull_meV_per_atom": 0, "cohesive_energy_eV_per_atom": 4.59, "band_gap_eV": 0.0, "states_at_fermi_level_per_eV_per_atom": 0.35, "unenhanced_sommerfeld_coefficient_mJ_per_K2_per_mol_of_atoms": 0.83, "density_g_per_cm3": 7.27, "volume_Å3_per_atom": 16.22, "magnetic_order": "none", "dimensions_of_bonding": 3, "is_polar": false, "nearest_neighbours_Å": {"Ni–Ge": 2.32, "Zn–Ge": 2.47, "Y–Ge": 3.07}, "neighbours": {"Y": "8 Ge (4 at 3.07 and 4 at 3.15 Å), 6 Ni (4 at 3.11 and 2 at 3.24 Å) and 2 Zn at 3.24 Å", "Ni1": "4 Ge at 2.47 Å, 4 Zn at 2.86 Å and 4 Y at 3.24 Å", "Ni2": "5 Ge (1 at 2.32 and 4 at 2.36 Å) and 4 Y at 3.11 Å", "Zn": "4 Ge at 2.47 Å, 4 Ni at 2.86 Å and 4 Y at 3.24 Å", "Ge1 and Ge2": "4 Ni at 2.36 Å, 4 Ge at 2.86 Å and 4 Y at 3.15 Å [distorted cuboctahedron]", "Ge3": "3 Ni (1 at 2.32 and 2 at 2.47 Å), 2 Zn at 2.47 Å and 4 Y at 3.07 Å"}, "shortest_distances_of_other_pairs_Å": {"Ni–Ni": 3.74}, "lowest_mixture_of_other_formulas": [{"formula": "YNiGe2", "space_group": "Cmcm", "share_of_atoms": 0.473, "formation_energy_eV_per_atom": -0.745, "structure_is_from": "the Materials Project"}, {"formula": "YNi2Ge2", "space_group": "I4/mmm", "share_of_atoms": 0.409, "formation_energy_eV_per_atom": -0.717, "structure_is_from": "the Materials Project"}, {"formula": "Ni2Zn11", "space_group": "I-43m", "share_of_atoms": 0.118, "formation_energy_eV_per_atom": -0.168, "structure_is_from": "the Materials Project"}], "energy_above_that_mixture_meV_per_atom": -7}, "notes_on_the_results": {"notes": ["The formation energy is relative to hcp Y (ferromagnetic in r²SCAN, unlike the real metal; the moments lower that metal by about 40 meV per Y atom), ferromagnetic fcc Ni, hcp Zn and diamond Ge.", "The relaxed crystal is itself among the listed phases, one from Alexandria.", "No lower state came from starting with parallel spins."]}, "run_times": {"relaxation_and_ground_state": ["The learned potential PET-OMat, first guess at the structure, which DFT may not use (10 atoms): 7 s on 4 vCPUs (Intel Xeon).", "r²SCAN single point, 5 runs (10 atoms): from 11 s (196 k-points, light settings) to 27 s (576 k-points) on 4 vCPUs (AMD EPYC), summing to 90 s.", "r²SCAN relaxation (10 atoms, 256 k-points, 5 steps): 13 s on 16 vCPUs (AMD EPYC).", "r²SCAN single point with band energies (10 atoms, 294 k-points, bands at 148 k-points): 14 s on 16 vCPUs (AMD EPYC).", "Together these used 14 vCPU-minutes."]}}